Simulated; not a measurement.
{"property": "local vibrational modes of a defect", "host": "bulk 2H-WSe₂", "formula": "WSe2", "defect": "N on a site of Se paired with N on a site of Se", "symbol": "N_Se–N_Se", "charge": "0", "space_group_of_the_host": "P6_3/mmc", "series": ["Local modes of N on a site of Se paired with another defect, in bulk 2H-WSe₂", "Local modes of N_Se–N_Se in bulk 2H-WSe₂, by charge", "Local modes of N_Se–N_Se(0) across hosts"], "method": "Every value is calculated by DFT, and not measured, in the plane-wave PAW program VASP 6.6.1, and is in the meta-GGA r²SCAN unless it's under another method's name. The cell has 72 sites, on the measured lattice (Schutte et al., Journal of Solid State Chemistry, 1987, doi:10.1016/0022-4596(87)90057-0), with one mean-value k-point, a cutoff of 500 eV and the PAW files N_GW_new, Se_GW and W_sv_GW. Each run began with a rough one in PBEsol. The form and spin that it starts from were the lowest at this charge in HSE06, in a search of many sites, shapes and spins in our DFT code, on an earlier build, in which this charge is stable for some Fermi levels. That leaves out states whose carrier spreads into the host's bands. Such a search misses a lower form in about 4% of cases. r²SCAN relaxed that start, and moved each light atom (N#2 and N#1) by ±0.02 Å along three axes. The other force constants began as the perfect supercell's in r²SCAN, with guessed springs for new bonds. Those that a local mode needs were then calculated, by further moves along it, until at least 95% of it lay along calculated moves. That analysis is by our own code. To compare methods, the screened hybrid HSE06 and the GGAs PBEsol and RPBE were each set to relax the defect in that cell, and to move it there along the highest of those modes, up to three (only the highest of a degenerate set), allowing for a small change in their shape. All keep that one lattice. Each method's own would change its values. There is no dispersion term, spin–orbit coupling, temperature or zero-point expansion of the lattice.", "lab_check": "For modes of heavier atoms, r²SCAN passed a check against 45 measured lines in semiconductors, with none in an oxide. It found no mode for one. Its harmonic values of the rest were 2.0% off on average and 9% at worst, and its changes between defects in one host were 8% off, with the right sign in 269 of the 270 that were over 3%. HSE06 was about 2% off, and PBEsol and RPBE 3 to 4% too low. Over both H and heavier atoms, 45 isotope shifts were 4.6% off. Most of the measured lines were read in abstracts, reviews and tables, and no mode in a gap of the host's bands was among them.", "known_error": "In 95 defects in oxides, nitrides and other crystals with wide gaps, a cell of about twice this size changed local modes by 0.5% on average and 2.6% at most, but for one that relaxed otherwise. A 2×2×2 k-mesh changed those of about 120 defects by 0.2% on average and 3% at most. Harder PAW files at 950 eV changed 115 defects' modes by 0.5% on average and 7% at most. Moving every atom changed three defects' by at most 0.2%. A mode near a band's edge can count as local in one cell and not in another, and one can be missed if it's weakly localised, above all in a gap, or if it lies mostly on a displaced neighbour. Under 1,000 cm⁻¹ HSE06's values, which come from its forces, are now and then rough. ", "definitions": "A local mode here lies outside the perfect crystal's phonon bands (over 1% above their top, or in a gap and 2.5% clear of them), and has at least 30% of its kinetic energy on the light atoms and their neighbours. The defect's other atoms may have modes of their own, which are given apart, and only where they were calculated and lie over 2% above the bands. The point group is that of the atoms within about 3 Å of the defect, to 0.05 Å. Modes that it makes degenerate are given as one, at their mean, since the cell's shape and its k-points can split them, and can lower the point group too. Wavenumbers are harmonic unless they're called anharmonic, and are for each element's commonest isotope. Whether a mode shows in infrared absorption or Raman scattering isn't calculated. A light atom's force constants and own wavenumbers are with every other atom held, along its three principal axes, and aren't lines of a spectrum. Its quartiles are those of the wavenumbers among which its kinetic energy along that axis is shared once all atoms move. Inside the host's bands these are rough, since they rest mostly on the perfect crystal's force constants, and are no sharp lines. A small v is a vacancy.", "structure_in_r²SCAN": {"shape": "One N lies 0.73 Å from a 3-fold site of Se, with 3 W at 2.00 to 2.02 Å. One N lies 0.73 Å from a 3-fold site of Se, with 3 W at 2.00 to 2.02 Å. Those two atoms are 3.16 Å apart.", "point_group": "Cs", "atoms_Å": {"N#1": "0.000 0.000 0.000", "N#2": "-3.162 0.000 -0.003", "W#3": "-1.583 -0.775 -0.947", "W#4": "1.566 -0.854 -0.915", "W#5": "-4.730 -0.863 -0.928", "W#6": "-3.226 1.780 -0.948", "W#7": "0.059 1.781 -0.957", "Se#8": "-3.225 0.019 -2.787", "Se#9": "0.061 0.015 -2.786", "Se#10": "-1.578 -2.803 -2.514"}, "largest_force_left_eV/Å": 0.008}, "electrons_in_r²SCAN": {"net_spin_μB": 0, "least_gap_within_one_spin_at_the_k_point_eV": 0.62, "energies_of_other_net_spins_above_it_unrelaxed_eV": {"2 μB": 0.49}}, "top_of_the_host's_phonon_bands_in_r²SCAN": "313 cm⁻¹, from the force constants of a perfect cell of 120 sites. Those lack the long-range field of the longest longitudinal optical waves, which may lie higher, or in a gap. Without that field a gap among the optical bands can also close, and a mode in it then isn't listed.", "local_modes": [{"r²SCAN_wavenumber_cm⁻¹": 606, "degeneracy": 1, "lies": "94% above the host's phonon bands", "motion": "It's shared by N#1 and N#2.", "shares_of_its_kinetic_energy": {"N#2": 0.69, "N#1": 0.28}, "moves_for_a_longest_of_1": {"N#1": "0.60 -0.06 -0.18", "N#2": "-0.85 0.46 -0.26"}, "changes_of_bonds_with_those_moves": {"N#2–W#3": 0.75, "N#2–W#5": -0.61, "N#2–W#6": -0.57, "N#1–W#3": 0.37, "N#1–W#4": -0.6}, "direction_of_N#2's_move": "75° from the c axis", "isotopes_in_r²SCAN": [{"change": "¹⁵N in place of ¹⁴N at N#2 and N#1", "wavenumber_cm⁻¹": 586, "shift_cm⁻¹": -20.0}], "by_method_cm⁻¹": {"r²SCAN": 606, "HSE06": 617, "PBEsol": 603, "RPBE": 591}, "methods'_range_as_%_of_their_mean": 4.3}, {"r²SCAN_wavenumber_cm⁻¹": 599, "degeneracy": 1, "lies": "91% above the host's phonon bands", "motion": "It's shared by N#1 and N#2.", "shares_of_its_kinetic_energy": {"N#2": 0.53, "N#1": 0.42}, "moves_for_a_longest_of_1": {"N#1": "0.37 -0.08 0.81", "N#2": "-0.31 -0.20 0.93", "W#3": "0.00 -0.02 -0.05"}, "changes_of_bonds_with_those_moves": {"N#2–W#3": 0.64, "N#2–W#5": 0.12, "N#2–W#6": 0.64, "N#1–W#3": 0.67, "N#1–W#7": 0.47}, "direction_of_N#2's_move": "22° from the c axis", "isotopes_in_r²SCAN": [{"change": "¹⁵N in place of ¹⁴N at N#2 and N#1", "wavenumber_cm⁻¹": 580, "shift_cm⁻¹": -19.2}], "by_method_cm⁻¹": {"r²SCAN": 599, "HSE06": 609, "PBEsol": 588, "RPBE": 580}, "methods'_range_as_%_of_their_mean": 4.9}, {"r²SCAN_wavenumber_cm⁻¹": 591, "degeneracy": 1, "lies": "89% above the host's phonon bands", "motion": "It's shared by N#1 and N#2.", "shares_of_its_kinetic_energy": {"N#1": 0.69, "N#2": 0.27}, "moves_for_a_longest_of_1": {"N#1": "-0.65 -0.54 0.53", "N#2": "-0.17 0.56 -0.19"}, "changes_of_bonds_with_those_moves": {"N#2–W#3": 0.28, "N#2–W#6": -0.62, "N#1–W#3": -0.48, "N#1–W#4": 0.55, "N#1–W#7": 0.78}, "direction_of_N#1's_move": "58° from the c axis", "isotopes_in_r²SCAN": [{"change": "¹⁵N in place of ¹⁴N at N#2 and N#1", "wavenumber_cm⁻¹": 572, "shift_cm⁻¹": -19.2}], "by_method_cm⁻¹": {"r²SCAN": 591, "HSE06": 598, "PBEsol": 583, "RPBE": 573}, "methods'_range_as_%_of_their_mean": 4.3}, {"r²SCAN_wavenumber_cm⁻¹": 567, "degeneracy": 1, "lies": "81% above the host's phonon bands", "motion": "It's shared by N#1 and N#2.", "shares_of_its_kinetic_energy": {"N#2": 0.48, "N#1": 0.47, "W#3": 0.03}, "moves_for_a_longest_of_1": {"N#1": "0.48 0.16 0.85", "N#2": "0.23 -0.36 -0.91", "W#3": "-0.07 0.00 0.00"}, "changes_of_bonds_with_those_moves": {"N#2–W#3": -0.8, "N#2–W#5": -0.42, "N#2–W#6": -0.12, "N#1–W#3": 0.89, "N#1–W#4": 0.1, "N#1–W#7": 0.27}, "direction_of_N#2's_move": "25° from the c axis", "isotopes_in_r²SCAN": [{"change": "¹⁵N in place of ¹⁴N at N#2 and N#1", "wavenumber_cm⁻¹": 548, "shift_cm⁻¹": -18.1}]}, {"r²SCAN_wavenumber_cm⁻¹": 547, "degeneracy": 1, "lies": "75% above the host's phonon bands", "shares_of_its_kinetic_energy": {"N#1": 0.87, "N#2": 0.09}, "moves_for_a_longest_of_1": {"N#1": "-0.37 0.91 0.19", "N#2": "-0.27 0.18 0.00"}, "changes_of_bonds_with_those_moves": {"N#2–W#3": 0.29, "N#2–W#5": -0.13, "N#2–W#6": -0.17, "N#1–W#3": 0.16, "N#1–W#4": 0.8, "N#1–W#7": -0.73}, "direction_of_N#1's_move": "79° from the c axis", "isotopes_in_r²SCAN": [{"change": "¹⁵N in place of ¹⁴N at N#2 and N#1", "wavenumber_cm⁻¹": 529, "shift_cm⁻¹": -17.8}]}, {"r²SCAN_wavenumber_cm⁻¹": 535, "degeneracy": 1, "lies": "71% above the host's phonon bands", "shares_of_its_kinetic_energy": {"N#2": 0.81, "N#1": 0.15}, "moves_for_a_longest_of_1": {"N#1": "0.39 0.16 0.08", "N#2": "0.61 0.77 0.16"}, "changes_of_bonds_with_those_moves": {"N#2–W#3": -0.11, "N#2–W#5": 0.92, "N#2–W#6": -0.61, "N#1–W#3": 0.43, "N#1–W#4": -0.2, "N#1–W#7": -0.12}, "direction_of_N#2's_move": "81° from the c axis", "isotopes_in_r²SCAN": [{"change": "¹⁵N in place of ¹⁴N at N#2 and N#1", "wavenumber_cm⁻¹": 518, "shift_cm⁻¹": -17.4}]}, {"r²SCAN_wavenumber_cm⁻¹": 170, "degeneracy": 1, "lies": "in the gap between the host's phonon bands, from 147 to 175 cm⁻¹", "motion": "It's mostly a motion of other atoms, with under a tenth of its kinetic energy on N#2 and N#1.", "shares_of_its_kinetic_energy": {"W#3": 0.12, "W#4": 0.11, "W#5": 0.1, "Se#8": 0.09, "Se#9": 0.08, "W#6": 0.06, "W#7": 0.06}, "moves_for_a_longest_of_1": {"N#1": "-0.06 0.13 0.58", "N#2": "-0.02 0.01 -0.56", "W#3": "0.79 0.01 0.00", "W#4": "-0.64 0.37 0.05", "W#5": "-0.64 -0.28 -0.03", "W#6": "-0.06 0.55 -0.06", "W#7": "0.04 -0.54 0.07", "Se#8": "0.80 -0.15 0.58", "Se#9": "0.75 -0.05 -0.57", "Se#10": "0.43 -0.09 -0.06"}, "changes_of_bonds_with_those_moves": {"N#2–W#3": 0.38, "N#2–W#5": 0.37, "N#2–W#6": 0.25, "N#1–W#3": -0.35, "N#1–W#4": -0.31, "N#1–W#7": -0.35}}, {"r²SCAN_wavenumber_cm⁻¹": 160, "degeneracy": 1, "lies": "in the gap between the host's phonon bands, from 147 to 175 cm⁻¹", "motion": "It's mostly a motion of other atoms, with under a tenth of its kinetic energy on N#2 and N#1.", "shares_of_its_kinetic_energy": {"W#3": 0.16, "W#6": 0.13, "W#7": 0.13, "W#5": 0.08, "W#4": 0.07, "Se#10": 0.06, "Se#9": 0.03, "Se#8": 0.03}, "moves_for_a_longest_of_1": {"N#1": "0.11 -0.04 -0.56", "N#2": "-0.06 -0.05 -0.60", "W#3": "0.04 -1.00 -0.05", "W#4": "0.45 -0.49 -0.11", "W#5": "-0.47 -0.54 -0.10", "W#6": "-0.05 0.92 -0.03", "W#7": "0.00 0.91 -0.01", "Se#8": "-0.25 0.25 0.53", "Se#9": "0.35 0.25 0.52", "Se#10": "0.02 -0.72 -0.61"}, "changes_of_bonds_with_those_moves": {"N#2–W#3": 0.18, "N#2–W#5": 0.29, "N#2–W#6": 0.59, "N#1–W#3": 0.18, "N#1–W#4": 0.26, "N#1–W#7": 0.57}}], "light_atoms_in_r²SCAN": [{"atom": "N#2", "neighbours_Å": {"W#3": 1.996, "W#5": 2.015, "W#6": 2.016}, "principal_axes": [{"axis": "0.73 -0.59 0.35", "force_constant_eV/Å²": 17.9, "own_wavenumber_cm⁻¹": 589, "quartiles_cm⁻¹": [590, 610, 610]}, {"axis": "-0.45 -0.03 0.89", "force_constant_eV/Å²": 16.7, "own_wavenumber_cm⁻¹": 570, "quartiles_cm⁻¹": [570, 600, 600]}, {"axis": "-0.52 -0.80 -0.29", "force_constant_eV/Å²": 14.7, "own_wavenumber_cm⁻¹": 535, "quartiles_cm⁻¹": [540, 540, 540]}]}, {"atom": "N#1", "neighbours_Å": {"W#3": 2.001, "W#4": 2.004, "W#7": 2.022}, "principal_axes": [{"axis": "0.74 0.38 -0.55", "force_constant_eV/Å²": 17.3, "own_wavenumber_cm⁻¹": 580, "quartiles_cm⁻¹": [590, 590, 590]}, {"axis": "0.63 -0.10 0.77", "force_constant_eV/Å²": 16.6, "own_wavenumber_cm⁻¹": 567, "quartiles_cm⁻¹": [570, 570, 600]}, {"axis": "0.24 -0.92 -0.31", "force_constant_eV/Å²": 15.2, "own_wavenumber_cm⁻¹": 542, "quartiles_cm⁻¹": [550, 550, 550]}]}], "bonds_by_method_Å": {"mean from N#2 to W#3, W#5 and W#6": {"r²SCAN": 2.009, "HSE06": 2.0, "PBEsol": 2.007, "RPBE": 2.022}, "mean from N#1 to W#3, W#4 and W#7": {"r²SCAN": 2.009, "HSE06": 2.001, "PBEsol": 2.007, "RPBE": 2.022}}, "host_crystal": {"primitive_cell_Å": ["3.2820 0.0000 0.0000", "-1.6410 2.8423 0.0000", "0.0000 0.0000 12.9600"], "supercell_matrices": {"72 sites": [[-2, 2, 0], [-4, -2, 0], [1, 0, 1]]}}, "run_times": ["r²SCAN relaxation, force constants and local modes, in VASP, in the small cell (72 atoms): 2,722 s on 32 vCPUs (AMD EPYC).", "HSE06 relaxation and displacements, in VASP, in the small cell (72 atoms): 4,614 s on 32 vCPUs (AMD EPYC).", "PBEsol relaxation and displacements, in VASP, in the small cell (72 atoms): 545 s on 16 vCPUs (AMD EPYC).", "RPBE relaxation and displacements, in VASP, in the small cell (72 atoms): 818 s on 16 vCPUs (AMD EPYC).", "r²SCAN single point at another spin, in VASP, in the small cell (72 atoms): 211 s on 32 vCPUs (Intel Xeon)."]}